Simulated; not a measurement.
{"formula": "MgNbNiIr", "space_group": "F-43m", "property": "plasma frequency and Fermi velocity", "method": {"name": "r²SCAN", "program": "The DFT code and BoltzTraP2 26.3.1", "known_error": "In our tests on 28 metals, its plasma frequencies missed the measured ones by 13% in the median and were mostly too high, most of all in the magnets Fe and FeSn, at 1.7 and 2.6 times the measured."}, "notes": ["BoltzTraP2 interpolated the bands from 3818 irreducible k-points. The sums over the Fermi surface are at 300 K, without spin–orbit coupling. The plasma frequency is Drude's, unscreened. All electrons are taken to have one mean free path λ, which isn't calculated. Correlations that make electrons heavier are left out.", "These are the figures of the magnetic order that is given, and can change much with that order.", "The remaining notes are on the crystal's structure and ground state.", "r²SCAN can give a metal moments that are too large, or that the real one lacks, and can choose the wrong order."], "caution": "Some of these results are doubtful; see the notes after them.", "values": {"plasma_frequency_eV": 0.55, "rms_fermi_velocity_1e5_m_per_s": 1.79, "resistivity_times_mean_free_path_1e-16_ohm_m2": 328}, "structure": {"cell": {"a": 6.198}, "sites": [["Mg", "4a", 0, 0, 0], ["Nb", "4b", 0.5, 0.5, 0.5], ["Ni", "4c", 0.25, 0.25, 0.25], ["Ir", "4d", 0.75, 0.75, 0.75]], "relaxed_in": "r²SCAN", "starting_structure": "a calculated one from the Alexandria database"}, "ground_state": {"method": "r²SCAN", "program": "dft", "energy_above_hull_meV_per_atom": 37, "magnetic_order": "antiferromagnetic"}, "notes_on_the_results": {"notes": ["On their own k-mesh, these sums have 0.053 states per eV and atom at the Fermi level.", "In this method it has few carriers, whose number rests on a slight overlap of the bands, so these figures are only rough."]}, "run_times": {"this_property": ["r²SCAN single point with band energies, 14 runs (8 atoms, 392 k-points, spin-polarised): from 11 s (bands at 88 k-points) to 42 s (bands at 763 k-points) on 16 vCPUs (AMD EPYC), summing to 7.2 min.", "BoltzTraP2, band interpolation and Boltzmann transport, 4 runs (8 atoms, 10 bands): from 5 s (88 irreducible k-points) to 14 s (1,248 irreducible k-points) on 4 vCPUs (AMD EPYC), summing to 33 s.", "BoltzTraP2, band interpolation and Boltzmann transport (8 atoms, 10 bands, 3,818 irreducible k-points): 63 s on 32 vCPUs (AMD EPYC).", "Together these used 2.5 vCPU-hours."]}}